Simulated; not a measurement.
{"fragment": "SiCl3I", "formula": "SiCl3I", "face": "NiSi₂(111)", "about": "Part of a network of reactions for the thermal atomic layer deposition of NiSi2 on itself. The slab was cut from the crystal at rev-vdW-DF2's lattice (a = 5.437 Å), and is 10.9 Å thick, with its lowest 50% of atoms held and Si outermost. In rev-vdW-DF2 it had the lowest surface energy of 18 endings of 9 low-index faces that aren't polar, each in its smallest cell, at chemical potentials midway between those of the film's equilibria with its two neighbouring solids. In rev-vdW-DF2's tests of this slab with Cl, CO and an adatom, a finer k-mesh than the energies' moved an energy of adsorption by up to 0.02 eV (2.5%), a wider cell (where the site was the same) by 0.009 eV (1.1%), and more held layers by 0.01 eV (1.2%), where the percentages are of those energies' mean size.", "method": "Plane-wave PAW DFT. rev-vdW-DF2 made the structures and vibrations, from starts that learned potentials proposed, and r²SCAN+rVV10, optB88-vdW and RPBE are single points on those structures. optB88-vdW is close kin to rev-vdW-DF2, so their agreement shows little, and RPBE has no dispersion, so it binds large fragments too weakly. A star marks what is adsorbed. Each fragment is alone in its cell on a clean face, where a film that grows is crowded and rough. Energies are electronic, with no zero-point energy unless they say so. The slab is Ni36Si72, with its lowest 54 atoms held, in a cell of 1.15 nm² by 30 Å, with a dipole correction. Its k-mesh is 2×2 shifted for structures and 3×3 shifted for energies, which are extrapolated from a Gaussian smearing of 0.2 eV. Each energy had a search for lower electronic states. rev-vdW-DF2's also tested for a magnet, and the other methods have spin only where it found one. Free molecules and solids were relaxed in rev-vdW-DF2 too, in cells and meshes of their own, and each method has one cutoff for them and the slab. Atoms count as bonded within 1.22 times the sum of their covalent radii plus 0.1 Å, and hollows of different stacking aren't told apart. Wavenumbers are with the slab held still, so by the reduced mass the stretch of a bond to one of its atoms is too low, by up to about half where that atom is much the lighter.", "search": "The learned potential PET-MAD relaxed 112 starts, which were made by bringing the free molecule down onto the face, so a form that lies behind a barrier isn't among them. It then tried 96 changes to the lowest. Another learned potential relaxed 144 more starts. DFT relaxed 5 of the proposed structures.", "known_errors": ["Against 9 binding energies of H, O and small molecules on Ru, Rh and Ir, derived from measurements, the mean absolute error was 0.33 eV (29% of the mean size) in rev-vdW-DF2, 0.49 (43%) in r²SCAN+rVV10, 0.33 (29%) in optB88-vdW and 0.29 (25%) in RPBE. In rev-vdW-DF2, all of them were too strong. RPBE's error is mostly that of NH₃ and two alkanes, which it binds too weakly or not at all. In rev-vdW-DF2, 7 differences between them of over 0.2 eV (0.61 on average) were 25% off, and 100% had the right sign. So rev-vdW-DF2 missed our pass mark (0.2 eV and 25%, with differences under 50% off and 85% right in sign). Trends between faces are barely tested. No measured case had a halogen, a precursor or a large ligand, or was on Mo or a compound.", "A random 75 early fragments were searched again, about three times as hard and from another seed. In rev-vdW-DF2 that found a state over 0.1 eV lower (3% of a mean formation energy) in 6 of them, by at most 0.8 eV. The larger ones among them had had about 50 to 65 starts on PET-MAD, where later ones have 112."], "adsorption_energy_eV": {"reaction": "SiCl3I(g) → SiCl3I*", "rev-vdW-DF2": -0.5, "r²SCAN+rVV10": -0.51, "optB88-vdW": -0.62, "RPBE": 0.27, "range": "0.89 eV, 187% of their mean size (0.12 eV without RPBE)", "signs": "differ, but only by RPBE's"}, "formation_energy_eV": {"reaction": "3 HCl(g) + SiH4(g) + HI(g) → SiCl3I* + 4 H2(g)", "rev-vdW-DF2": -3.5, "r²SCAN+rVV10": -3.65, "optB88-vdW": -3.71, "RPBE": -2.35, "range": "1.36 eV, 41% of their mean size (0.21 eV without RPBE)", "signs": "agree"}, "desorption": {"about": "Whole, by detailed balance with an ideal gas, assuming that every collision sticks with no barrier, on 15 sites a nm². It may react sooner. The adsorbate's atoms vibrate harmonically on a rigid slab, with imaginary modes and those under 50 cm⁻¹ raised to that, which understates the entropy of what is loosely bound.", "°C": [200, 300, 400], "rev-vdW-DF2_zero_point_change_on_adsorbing_eV": 0.02, "free_energy_of_adsorption_at_10_Pa_eV": {"rev-vdW-DF2": [0.79, 1.04, 1.29], "r²SCAN+rVV10": [0.77, 1.02, 1.27], "optB88-vdW": [0.66, 0.92, 1.17]}, "log10_rate_constant_per_s": {"rev-vdW-DF2": [12.1, 12.8, 13.3], "r²SCAN+rVV10": [11.9, 12.7, 13.2], "optB88-vdW": [10.8, 11.7, 12.4], "range": [1.3, 1.1, 0.9]}, "unbound_at_this_structure_or_too_weakly_bound_for_a_rate_in": ["RPBE"]}, "in_rev-vdW-DF2": {"bonded": "no bond to the slab", "bonds_to_the_slab_Å": "none, and the nearest contact is 3.80 Å", "own_bonds_Å": {"Cl1–Si2": 2.05, "Si2–Cl3": 2.04, "Si2–Cl4": 2.05, "Si2–I5": 2.44}, "bader_charge_e": -0.03, "bader_charges_e": {"Cl1": -0.73, "Si2": 2.58, "Cl3": -0.71, "Cl4": -0.73, "I5": -0.44}, "work_function_eV": {"clean": 4.74, "with_it": 4.66}, "largest_move_of_a_slab_atom_Å": 0.01, "wavenumbers_cm-1": "11 15 16 27 34 35 110 113 154 182 183 309 486 563 577", "structure_Å": "Cl1 0.00 0.00 3.20; Si2 1.65 -0.97 3.93; Cl3 1.52 -1.04 5.97; Cl4 1.66 -2.88 3.21; I5 3.68 0.19 3.24"}, "run_times": ["a search for a fragment's poses with the learned potential PET-MAD (113 atoms): 659 s on 16 vCPUs (Intel Xeon).", "relaxations with a learned potential, and not DFT (113 atoms): 15 s on one shared H100.", "rev-vdW-DF2 relaxation of a slab, 6 runs (108 to 113 atoms): 33 to 618 s each on 16 vCPUs (AMD EPYC, Intel Xeon).", "rev-vdW-DF2 single point on a slab, with a search for lower electronic states, 3 runs (108 to 113 atoms): 26 to 1,529 s each on 16 vCPUs (AMD EPYC, Intel Xeon).", "r²SCAN+rVV10 single point on a slab, with a search for lower electronic states, 2 runs (108 to 113 atoms): 154 to 264 s each on 16 vCPUs (AMD EPYC).", "optB88-vdW single point on a slab, with a search for lower electronic states, 2 runs (108 to 113 atoms): 47 to 59 s each on 16 vCPUs (AMD EPYC).", "RPBE single point on a slab, with a search for lower electronic states, 2 runs (108 to 113 atoms): 34 to 55 s each on 16 vCPUs (AMD EPYC).", "rev-vdW-DF2 force constants of an adsorbate by finite differences in the DFT code (113 atoms): 544 s on 16 vCPUs (Intel Xeon)."]}